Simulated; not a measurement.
{"formula": "NbSeSCl2", "space_group": "P-1", "property": "refractive index and optical absorption", "method": {"name": "r²SCAN+rVV10 by independent particles, moved to HSE06's gap, without excitons, local fields, phonons or spin–orbit coupling", "program": "dft", "known_error": "In our tests on 54 crystals with direct gaps over 1.2 eV, it missed the refractive index measured below the gap by 3% on average, while Abbe numbers were about a quarter too high, and absorption near the edge was often only half the measured."}, "notes": ["Local fields would lower the index and the absorption most for light polarised perpendicular to its layers. In our tests on four layered semiconductors, that index less the one within the layers was 0.2 to 0.6 too high, so a large birefringence may be half the real one, and a small one many times too small or of the wrong sign.", "The onsets share the error of HSE06's gap. We have no test on such crystals, and in our tests on other compounds of early transition metals HSE06 was usually wider than the measured gap, mostly an edge of absorption, by 0.4 to 1.0 eV.", "Coordinates of k are in the reciprocal axes of the conventional cell.", "The remaining notes are on the crystal's structure and ground state.", "The gap in r²SCAN+rVV10 is typically 20 to 30% too narrow, by our tests."], "structure": {"cell": {"a": 6.29, "b": 6.442, "c": 7.3, "alpha": 67.18, "beta": 67.19, "gamma": 60.82}, "sites": [["Nb", "2i", 0.1275, 0.2433, -0.0001], ["Se", "2i", 0.0754, 0.6003, 0.6644], ["S", "2i", 0.2535, 0.4619, 0.1281], ["Cl", "2i", 0.1707, 0.9802, 0.7809], ["Cl", "2i", 0.4155, 0.8526, 0.2197]], "relaxed_in": "r²SCAN+rVV10", "starting_structure": "a calculated one, made by putting other elements into a structure from the Materials Project or the Crystallography Open Database and relaxing it with the learned potential PET-OMat"}, "values": {"refractive_index_at_long_wavelengths": 2.47, "electronic_permittivity": 6.11, "refractive_index_at_589_nm": 2.65, "refractive_index_at_589_nm_by_polarisation": {"at 26° from c": 2.54, "at 44° from a": 2.61, "at 25° from b": 2.79}, "birefringence_at_long_wavelengths": 0.164, "birefringence_at_589_nm": 0.25, "abbe_number": null, "onset_of_direct_absorption_at_1_per_μm_eV": 2.51, "onset_above_band_gap_eV": 0.24, "onset_of_direct_absorption_at_10_per_μm_eV": 3.47, "direct_absorption_at_589_nm_per_μm": 0, "efficiency_of_an_ideal_solar_cell_0.5_μm_thick_by_direct_absorption_percent": 10.6}, "ground_state": {"method": "r²SCAN+rVV10", "program": "dft", "energy_above_hull_meV_per_atom": 1, "magnetic_order": "none"}, "notes_on_the_results": {"notes": ["Every transition is moved up by 0.74 eV, which makes the least direct gap 2.42 eV, as in HSE06. The band gap in HSE06 is 2.27 eV, and without phonons nothing is absorbed between the two.", "The transition across r²SCAN+rVV10's least direct gap, at a point near k = (0.1, 0.57, 0.44), is weak: its Kane energy 2|p|²/m is 0.04 eV, as a mean over polarisations. The first transition at that point whose mean Kane energy is 1 eV or more lies 2.24 eV higher.", "Some polarisation reaches 1 per μm at 2.44 eV, and at 2.71 eV all of them do, a spread of 0.27 eV. The first polarisation lies at 37° from a and the last at 55° from c, 60° apart. In between, the strongest absorption falls back to 1.9 per μm, at 2.64 eV.", "Up to 9 eV, the mean ε₂, smoothed by 0.1 eV, has peaks of 6.2 at 3.7 eV, 8.4 at 5.6 eV and 7.9 at 6.6 eV.", "The mean index rises by 0.1955 from 656 to 486 nm, for an Abbe number of 8.5, which doesn't count, since the crystal absorbs at or near those wavelengths.", "Sunlight (AM1.5G) offers 9.4 mA/cm² above the band gap of 2.27 eV, of which a film 500 nm thick on a mirror, with no reflection at its front, absorbs 5.9 by direct transitions. With only the radiative loss of a perfect absorber with that gap, a film's efficiency would be 10.6%."]}, "run_times": {"this_property": ["HSE06 single point with band energies (10 atoms, 48 k-points, bands at 6 k-points): 17 s on 16 vCPUs (Intel Xeon).", "r²SCAN+rVV10 single point with independent-particle optics (10 atoms, 100 k-points, 103 bands, k·p interpolation between the k-points): 15 s on 16 vCPUs (AMD EPYC).", "r²SCAN+rVV10 single point with independent-particle optics (10 atoms, 100 k-points, 1 k-point for the optics, 28 empty bands): 8 s on 16 vCPUs (AMD EPYC).", "Together these used 11 vCPU-minutes."]}}